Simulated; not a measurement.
{"formula": "Sr2AuPaS5", "space_group": "Cmc2_1", "property": "Mössbauer parameters", "of": {"nucleus": "197Au"}, "method": {"name": "r²SCAN+rVV10", "program": "dft", "known_error": "Those of linear gold(I) were 11 to 38% too small, and those of square-planar gold(III) up to 1.9 mm/s off, most of all where the measured one is near zero."}, "notes": ["Spin–orbit coupling is left out, which can move the gradients at and beside Au and Pa. In our tests it moved some heavy elements' by next to nothing, and Bi's in Bi₂Se₃ by over half.", "The remaining notes are on the crystal's structure and ground state.", "Few compounds of Pa have been made, so a missing competing phase is likelier than usual.", "The ground state's two gaps alone don't show whether spin–orbit coupling has inverted the bands.", "With spin–orbit coupling a gap in r²SCAN+rVV10 is usually too narrow, unless the bands are inverted, so it needn't be nearer the real one than the gap without."], "caution": "The crystal's structure or ground state is in some doubt; see the notes after the results.", "structure": {"cell": {"a": 4.065, "b": 17.258, "c": 12.322}, "sites": [["Sr", "4a", 0, 0.1056, 0], ["Sr", "4a", 0, 0.1157, 0.3639], ["Au", "4a", 0, 0.4455, 0.2427], ["Pa", "4a", 0, 0.2026, 0.6702], ["S", "4a", 0, 0.0568, 0.629], ["S", "4a", 0, 0.2879, 0.025], ["S", "4a", 0, 0.2949, 0.3161], ["S", "4a", 0, 0.3541, 0.6773], ["S", "4a", 0, 0.4975, 0.9207]], "relaxed_in": "r²SCAN+rVV10", "starting_structure": "a calculated one from the Alexandria database"}, "values": {"sites": {"Au": {"isomer_shift_mm_per_s": null, "quadrupole_splitting_mm_per_s": 4.01, "Vzz_1e21_V_per_m2": 35.8, "asymmetry": 0.59, "Vzz_axis": "at 86° to its shortest bond (to S)"}}}, "ground_state": {"method": "r²SCAN+rVV10", "program": "dft", "energy_above_hull_meV_per_atom": 25, "magnetic_order": "none"}, "notes_on_the_results": {"notes": ["The parameters are for atoms at rest. Velocities are for the γ ray of 77.3 keV. The splitting has the sign of eQVzz, for the ground level's tabulated quadrupole moment Q of +547 mb (Stone, IAEA, INDC(NDS)-0833, 2021).", "At Au the isomer shift comes out as −0.51 mm/s.", "By Löwdin's projections in the DFT code, Au's d orbitals hold 9.65 electrons, and dxy + dx²−y² − (dxz + dyz)/2 − dz² is −0.01, with z along the axis of Vzz. These counts move charge from anions to cations, so they compare only between sites with like neighbours, and to about 0.03 electron. A positive imbalance makes Vzz more positive, but uneven p orbitals, which aren't counted, often outweigh it.", "The isomer shift is against a source in Pt, from the density at the nucleus by a straight line that is fitted to the measured shifts of 12 sites. It misses those by nearly a fifth of their range, so the shift isn't given as a value.", "The remaining notes are on the crystal's structure and ground state.", "In r²SCAN+rVV10, a gap as narrow as this crystal's is often half the real one, or less."]}, "run_times": {"this_property": ["r²SCAN+rVV10 single point with electric field gradients (18 atoms, 120 k-points): 51 s on 4 vCPUs (Intel Xeon).", "r²SCAN+rVV10 single point (18 atoms, 120 k-points): 43 s on 16 vCPUs (Intel Xeon).", "Together these used 15 vCPU-minutes."]}}